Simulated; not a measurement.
{"formula": "C10H8AgClN2", "space_group": "C2/c", "property": "spin–orbit splittings at the band edges", "method": {"name": "r²SCAN with spin–orbit coupling", "program": "dft", "known_error": "In our tests on 11 semiconductors with no atom heavier than tellurium, r²SCAN's split-off energies were typically 5% under the measured ones (in Carrier and Wei, arXiv:cond-mat/0403409), while its gaps are usually too narrow, and its spin splittings have had only one test against measurement (Sakano et al., arXiv:1205.3005)."}, "notes": ["The bands, and so the gap, were made self-consistent with spin–orbit coupling, with no atom moved.", "The crystal has an inversion, which with time reversal keeps every level twofold, so no band's spins are split.", "Coordinates of k are in the reciprocal axes of the conventional cell.", "The remaining notes are on the crystal's structure and ground state.", "r²SCAN+rVV10 puts Cu's and Ag's filled d levels too high, so such a compound's gap is typically 0.6 to 1.1 eV too narrow, and can close."], "values": {"r²SCAN_gap_without_the_coupling_eV": 1.62, "r²SCAN_gap_with_the_coupling_eV": 1.61, "valence_top_at": "near k = (0.11, 0, 0.47)", "conduction_bottom_at": "near k = (0.44, 0, 0.39)", "valence_spin_splitting_meV": 0, "valence_spin_splitting_coefficient_α_eV_Å": 0, "conduction_spin_splitting_meV": 0, "conduction_spin_splitting_coefficient_α_eV_Å": 0}, "structure": {"cell": {"a": 12.827, "b": 13.328, "c": 5.833, "beta": 116.54}, "sites": [["Ag", "4e", 0, 0.0822, 0.25], ["C", "8f", 0.064, 0.3648, 0.3128], ["C", "8f", 0.1256, 0.3988, 0.1821], ["C", "8f", 0.1285, 0.3368, 0.5687], ["C", "8f", 0.2458, 0.4059, 0.3103], ["C", "8f", 0.2487, 0.3467, 0.6828], ["N", "8f", 0.1929, 0.1186, 0.4422], ["H", "8f", 0.0803, 0.4229, -0.0158], ["H", "8f", 0.086, 0.3039, 0.6749], ["H", "8f", 0.198, 0.1729, 0.1178], ["H", "8f", 0.2034, 0.068, 0.7849], ["Cl", "4e", 0, 0.8798, 0.25]], "relaxed_in": "r²SCAN+rVV10", "starting_structure": "a measured one from the Crystallography Open Database"}, "ground_state": {"method": "r²SCAN+rVV10", "program": "dft", "energy_above_hull_meV_per_atom": 236, "magnetic_order": "none"}, "notes_on_the_results": {"notes": ["Without the coupling, neither edge is a threefold level that lies clear of the other bands, so no split-off energy is given."]}, "run_times": {"this_property": ["r²SCAN single point (44 atoms, 24 k-points): 13 s on 4 vCPUs (AMD EPYC).", "r²SCAN single point (44 atoms, 90 k-points): 16 s on 16 vCPUs (AMD EPYC).", "r²SCAN single point with band energies, 3 runs (44 atoms, 24 k-points): from 12 s (bands at 44 k-points) to 38 s (bands at 66 k-points) on 16 vCPUs, summing to 66 s.", "r²SCAN+SOC single point with band energies (44 atoms, 24 k-points, with a search for the band edges over many further k-points): 25 s on 16 vCPUs (AMD EPYC).", "Together these used 29 vCPU-minutes."]}}